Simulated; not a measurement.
{"step": "MoOF4* → MoF4* + O*", "face": "Mo(110)", "about": "Part of a network of reactions for the thermal atomic layer deposition of Mo on itself. The slab was cut from the crystal at rev-vdW-DF2's lattice (a = 3.149 Å), and is 6.7 Å thick, with its lowest 50% of atoms held. In rev-vdW-DF2's tests of this slab with Cl, CO and an adatom, a finer k-mesh than the energies' moved an energy of adsorption by up to 0.03 eV (1.5%), a wider cell (where the site was the same) by 0.02 eV (0.8%), and more held layers by 0.02 eV (0.9%), where the percentages are of those energies' mean size. ", "method": "Plane-wave PAW DFT in our DFT code. rev-vdW-DF2 made the structures and vibrations, from starts that learned potentials proposed, and r²SCAN+rVV10, optB88-vdW and RPBE are single points on those structures. optB88-vdW is close kin to rev-vdW-DF2, so their agreement shows little, and RPBE has no dispersion, so it binds large fragments too weakly. A star marks what is adsorbed. Each fragment is alone in its cell on a clean face, where a film that grows is crowded and rough. Energies are electronic, with no zero-point energy unless they say so. The slab is Mo64, with its lowest 32 atoms held, in a cell of 1.12 nm² by 22.5 Å, with a dipole correction. Its k-mesh is 2×2 shifted for structures and 3×3 for energies, which are extrapolated from a Gaussian smearing of 0.2 eV. Each energy had a search for lower electronic states. rev-vdW-DF2's also tested for a magnet, and the other methods have spin only where it found one. Wavenumbers are with the slab held still, so by the reduced mass the stretch of a bond to one of its atoms is too low, by up to about half where that atom is much the lighter. Reactants and products are each at their lowest found, and apart, from runs that aren't among those timed here. For a metal complex that any cycle doses, a whole silane, H2, O2, O3 and N2O, that is only among the forms in which it lands from the gas. Free molecules and solids were relaxed in rev-vdW-DF2 too, in cells and meshes of their own, and each method has one cutoff for them and the slab. Atoms count as bonded within 1.22 times the sum of their covalent radii plus 0.1 Å, and hollows of different stacking aren't told apart.", "search": "The learned potential PET-MAD began 18 scans and 40 guesses with the bonds half made, and refined the lowest, which it also tried at 24 other places. Another learned potential climbed from 32 copies of the lowest tops. DFT tried 4 of the lowest paths, and a lower one may exist. Moves between sites and conformers are taken to be faster than the step. One calculator jumped between all these structures, which is the likely cause of any warning on its trajectory's energy.", "known_errors": ["Against 15 barriers of small molecules on Ru, Rh, Ir and NiAl, derived from measurements (three are those of functionals that match molecular beams, one of them RPBE), the mean absolute error was 0.41 eV (46% of the mean size) in rev-vdW-DF2, 0.50 (55%) in r²SCAN+rVV10, 0.35 (39%) in optB88-vdW and 0.16 (18%) in RPBE. On average rev-vdW-DF2 put the 7 from the gas 0.56 eV (77%) too low, the 5 splittings on the surface 0.29 eV (31%) too low and the 3 recombinations 0.28 eV (22%) too high. In rev-vdW-DF2, 29 differences between them of over 0.2 eV (0.87 on average) were 58% off, and 86% had the right sign. So rev-vdW-DF2 missed our pass mark (0.2 eV and 25%, with differences under 50% off and 85% right in sign). RPBE met it. Trends between faces are barely tested. No measured case had a halogen, a precursor or a large ligand, or was on Mo or a silicide.", "In all 26 whole reactions that were checked against tabulated enthalpies (of metal halides, carbonyls and RuO₄), all four methods put the way from the gaseous precursor to the film too far uphill, by a mean 1.6 to 1.9 eV a molecule (47% to 57% of the mean size). Their spread doesn't show this error, and how it's shared among the steps is unknown.", "A random 162 steps were searched again on PET-MAD alone, about three times as hard and from another seed. In rev-vdW-DF2 its top was over 0.1 eV lower (about 14% of a typical barrier) in 24, and that much higher in 11. Only 10 of the lower ones were converged saddles that lead to the products, and those were at most 0.5 eV lower.", "As a test of the program alone, VASP made r²SCAN+rVV10 single points on the same structures for 1099 steps of smaller fragments without spin. Its barriers differed from our DFT code's by a mean 0.004 eV (0.6% of their mean size), and by at most 0.03."], "outcome": "The top is a saddle that was converged on DFT's forces, with a negative curvature along its mode. DFT relaxations from its two sides gave the structures before and after it. Those could stop at 0.05 eV/Å, so either may be a shelf and no true minimum.", "top_above_the_reactants_eV": {"rev-vdW-DF2": 0.13, "r²SCAN+rVV10": 0.12, "optB88-vdW": 0.12, "RPBE": 0.1, "range": "0.03 eV, 26% of their mean size (0.01 eV without RPBE)"}, "top_above_the_free_molecule_eV": {"rev-vdW-DF2": -3.48, "r²SCAN+rVV10": -4.07, "optB88-vdW": -3.59, "RPBE": -1.91, "range": "2.16 eV, 66% of their mean size (0.59 eV without RPBE)", "signs": "agree"}, "reaction_energy_eV": {"rev-vdW-DF2": -0.93, "r²SCAN+rVV10": -0.98, "optB88-vdW": -0.93, "RPBE": -0.93, "range": "0.05 eV, 5% of their mean size (0.05 eV without RPBE)", "signs": "agree"}, "rates": {"about": "By transition-state theory, at kT/h over the highest in free energy of the top and the two sides, with no tunnelling, diffusion or count of equivalent paths. Where two fragments meet, a constant is per site, and is to be multiplied by both coverages. The adsorbate's atoms vibrate harmonically on a rigid slab, with imaginary modes and those under 50 cm⁻¹ raised to that, which understates the entropy of what is loosely bound.", "°C": [200, 300, 400], "forward": {"rev-vdW-DF2_zero_point_change_to_the_top_eV": -0.01, "rev-vdW-DF2_prefactor_over_the_top_at_300_°C_per_s": "4.0e+12", "log10_rate_constant_per_s": {"rev-vdW-DF2": [11.3, 11.6, 11.8], "r²SCAN+rVV10": [11.4, 11.6, 11.8], "optB88-vdW": [11.5, 11.7, 11.8], "RPBE": [11.7, 11.9, 12.0], "range": [0.4, 0.3, 0.2], "range_without_RPBE": [0.2, 0.1, 0.0]}}, "backward": {"rev-vdW-DF2_zero_point_change_to_the_top_eV": 0.0, "rev-vdW-DF2_prefactor_over_the_top_at_300_°C_per_s": "2.5e+12", "log10_rate_constant_per_s": {"rev-vdW-DF2": [1.1, 3.1, 4.5], "r²SCAN+rVV10": [0.6, 2.7, 4.1], "optB88-vdW": [1.2, 3.2, 4.5], "RPBE": [1.4, 3.3, 4.7], "range": [0.8, 0.6, 0.6], "range_without_RPBE": [0.6, 0.5, 0.4]}}, "from_the_gas": {"about": "Of an ideal gas that is trapped at every collision, and then either leaves or takes this step, on 15 sites a nm².", "collisions_per_site_and_s_at_10_Pa": [5900.0, 5400.0, 4900.0], "log10_chance_per_collision": {"rev-vdW-DF2": [0.0, 0.0, 0.0], "r²SCAN+rVV10": [0.0, 0.0, 0.0], "optB88-vdW": [0.0, 0.0, 0.0], "RPBE": [0.0, 0.0, 0.0], "range": [0.0, 0.0, 0.0], "range_without_RPBE": [0.0, 0.0, 0.0]}}}, "in_rev-vdW-DF2": {"apart": {"MoOF4*": "Mo to 4 Mo; F to 1 Mo (×3); O to 3 Mo", "MoF4*": "Mo to 4 Mo; F to 1 Mo (×4)", "O*": "O to 3 Mo"}, "along_the_path": {"before": {"eV_against_the_top_on_the_structures_mesh": -0.12, "parting_Mo1–O6_Å": 2.13, "bonded": "Mo to 4 Mo; F to 1 Mo (×3); O to 3 Mo"}, "top": {"eV_against_the_top_on_the_structures_mesh": 0.0, "parting_Mo1–O6_Å": 2.6, "bonded": "Mo to 4 Mo; F to 1 Mo (×3); O to 3 Mo"}, "after": {"eV_against_the_top_on_the_structures_mesh": -0.05, "parting_Mo1–O6_Å": 3.05, "bonded": "Mo to 4 Mo; F to 1 Mo (×3); O to 3 Mo"}}, "at_the_top": {"bonds_to_the_slab_Å": {"Mo1–Mo(s)": [2.57, 2.83, 2.85, 3.12], "F3–Mo(s)": [2.17], "F4–Mo(s)": [2.12], "F5–Mo(s)": [2.25], "O6–Mo(s)": [1.96, 2.09, 2.16]}, "own_bonds_Å": {"Mo1–F2": 1.88, "Mo1–F3": 2.02, "Mo1–F4": 2.03, "Mo1–F5": 2.02}, "bader_charge_e": -2.12, "bader_charges_e": {"Mo1": 1.55, "F2": -0.61, "F3": -0.67, "F4": -0.67, "F5": -0.67, "O6": -1.06}, "work_function_eV": {"clean": 4.84, "with_it": 5.14}, "d_band_centre_of_the_bonded_atoms_when_clean_eV": -0.21, "largest_move_of_a_slab_atom_Å": 0.26, "wavenumbers_cm-1": "48i 76 101 120 148 179 200 214 264 279 295 331 372 422 458 467 541 612", "structure_Å": "Mo1 0.00 0.00 2.16; F2 -1.18 -1.11 3.12; F3 -1.46 1.39 2.31; F4 1.12 1.69 2.13; F5 1.88 -0.67 2.41; O6 0.57 -2.37 1.25; Mo(s) -1.55 1.29 0.14; Mo(s) -0.70 -1.24 0.02; Mo(s) 1.23 1.41 0.04; Mo(s) 2.13 -1.25 0.25; Mo(s) 0.26 -3.88 0.05"}}, "doubts": ["Some of these results are doubtful; see the notes after them."], "notes_on_the_results": {"doubts": ["On PET-MAD the molecule broke as it landed in 55 of 112 tries, so it probably also has a faster way to split than this one."]}, "run_times": ["a search for a fragment's poses with the learned potential PET-MAD (70 atoms): 1,180 s on 16 vCPUs (AMD EPYC).", "a search for a step's saddles with the learned potential PET-MAD (70 atoms): 781 s on 16 vCPUs (AMD EPYC).", "rev-vdW-DF2 search for a saddle and its ends in our DFT code, with the learned potential PET-MAD choosing the steps, 2 runs (70 atoms): 403 to 797 s each on 16 vCPUs (AMD EPYC).", "rev-vdW-DF2 relaxation of a slab in our DFT code (64 atoms): 29 s on 16 vCPUs (AMD EPYC).", "rev-vdW-DF2 single point on a slab in our DFT code, with a search for lower electronic states, 3 runs (64 to 70 atoms): 19 to 481 s each on 16 vCPUs (AMD EPYC).", "r²SCAN+rVV10 single point on a slab in our DFT code, with a search for lower electronic states, 2 runs (64 to 70 atoms): 123 to 264 s each on 16 vCPUs (AMD EPYC).", "optB88-vdW single point on a slab in our DFT code, with a search for lower electronic states, 2 runs (64 to 70 atoms): 37 to 49 s each on 16 vCPUs (AMD EPYC).", "RPBE single point on a slab in our DFT code, with a search for lower electronic states, 2 runs (64 to 70 atoms): 32 to 47 s each on 16 vCPUs (AMD EPYC).", "searches for saddles and their ends with a learned potential, and not DFT (70 atoms): 22 s on one shared H100.", "rev-vdW-DF2 force constants of an adsorbate by finite differences in our DFT code (70 atoms): 621 s on 16 vCPUs (AMD EPYC)."]}